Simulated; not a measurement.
{"property": "core-level binding energies and their shifts (XPS)", "surface": "bare β-Si₃N₄(0001)", "species": "AlMe3 (trimethylaluminium), after a reaction on the surface. It is split into Al (bonded to the surface's N) and 3 × CH3 (bonded to the surface's Si). Within the adsorbate 3 Al–C bonds opened.", "structure_from": "r²SCAN+rVV10 in our DFT code relaxed it, after a search with a learned potential. That search was for the whole adsorbate and met this product on the way, so other products may lie lower, and the barrier to it wasn't calculated. In that functional it lies at -8.10 eV from the clean slab and the free adsorbate.", "series": ["Core levels of the products of the adsorption of the methylaluminium chlorides on bare β-Si₃N₄(0001), changing the number of Cl", "Core levels of the products of the adsorption of compounds of Al on bare β-Si₃N₄(0001), changing the ligands", "Core levels of the products of the adsorption of the compounds MMe3 on bare β-Si₃N₄(0001), changing the central atom M", "Core levels of the products of the adsorption of AlMe3 on β-Si₃N₄(0001), changing how the surface is ended"], "slab": "The slab was cut from the bulk crystal, with five atomic planes. Its lowest layers are held at the bulk's places, and their cut bonds are capped with H. Its top was annealed with the learned potential PET-MAD-S 1.6, and r²SCAN+rVV10 then chose among several forms. Here its cell has 45 Si, 60 N, 27 H, Al and 3 C in all, on 1.50 nm², which makes 0.67 of the added species per nm². This is the cleaved face, whose threefold Si and twofold N atoms have states in the gap. The crystal's own narrow channels run straight through the slab, to its held back. The clean face is metastable, as a rearranged form of a slab of 123 atoms lies about 1.5 eV lower in r²SCAN+rVV10.", "definition": "A binding energy is the energy that takes one electron out of that atom's core shell, with the other electrons relaxed and the nuclei held, as in the main line of an X-ray photoelectron spectrum (XPS). It counts from the clean face's vacuum level, with the substrate's own lines held where they are on the clean face, as spectra are aligned in practice. A measured spectrum counts from the sample's Fermi level, and so lies several eV lower, so it's the distances between the lines here, the substrate's included, that compare with one. A shift is this line less the other, so that a positive one is a higher binding energy. Its initial-state part is the change in the depth of the shell's Kohn–Sham level without a hole, and its final-state part is the rest, which is negative where the hole is better screened. Satellites, multiplets and vibrations are left out.", "method": "Plane-wave PAW DFT in VASP 6.6.1, in r²SCAN, HSE06 and PBEsol, all on that one structure, with a cutoff of 450 eV, real-space projectors, Gaussian smearing of 0.05 eV, the Γ point, and the Coulomb kernel cut off across the vacuum. The PAW files are Si_GW, N_GW, H, Al_GW and C. Each energy is the difference of two self-consistent total energies, with and without the hole (ΔSCF). The hole is spherical and has no spin, and the rest of the core is frozen. The runs have no spin. The electron leaves the slab. Our own classical correction turns the thin slab, with a hole in every cell, into a thick solid with one hole. It treats the hole as a charge in a layered dielectric (after Komsa and Pasquarello, Phys. Rev. Lett. 110, 095505, 2013), whose permittivity is the slab's own answer to a field in r²SCAN. With a hole the bands' fillings are held, with few or no empty bands, so VASP's warnings of too few bands and of their order are expected. The energy is minimised until a step gains under 3 meV, or for at most 16 steps (twice, if those still gain over 30), in PBEsol from the ground state's orbitals, and then in each other functional from the last one's. That aims at the state which grows out of the ground state, though where the hole pulls an empty level down, electrons can drift into it. Charges are Bader's, from critic2, and count the hole's own. They're only a rough guide to a shift, since a hole makes its atom's basin swell, and the border between two atoms of one element moves easily. So a species' gain of Bader electrons overstates what the hole draws from the slab, most of all where its atom is bonded to the surface. A bond here is a distance within about 0.4 Å of the sum of two covalent radii. For H that is 0.3 Å, so a line's fragment may be named without an H that bridges to the surface.", "scale": "The calculation gives only differences, so each functional is made to match one measured line of each element, which no shift depends on: Al 2p3/2 at 72.7 eV from the Fermi level in aluminium (as given by Preobrajenski et al., 2021), with HSE06 made to match r²SCAN on AlCl3 gas instead; C 1s at 290.84 eV in CH4 gas (as given by Wang and Chong, 2025); Si 2p3/2 at 107.1 eV in SiH4 gas (our estimate from the 107.3 eV that Ozaki et al., 2016 give for Si 2p, which we take for the doublet's centre); N 1s at 405.52 eV in NH3 gas (as given by Jana and Herbert, 2023). ", "known_errors": "Our lab check was on OH, water and small molecules on oxides, half of them on TiO₂. r²SCAN missed 14 measured shifts between two lines of one element in one sample by 0.30 eV on average, or 11% of their mean size (HSE06 by 0.31 eV and PBEsol by 0.29 eV), and by 1.1 at most, and had the right sign in 14 of the 14 of 0.2 eV or more. It missed 4 distances between lines of unlike elements by 0.34 eV on average, or 0.16% (HSE06 by 0.26 eV and PBEsol by 0.53 eV), and by 0.5 at most. That met our own marks. It had no case like this one, with such a species on this sort of substrate, so these values' errors may be larger. The scale of Al is set in a metallic crystal, and carries over to other materials less well. On such scales r²SCAN's binding energies of gases were off from measurements by -0.1 to +0.1 eV for Sn, -1.2 to -0.3 eV for Ti, -1.1 to -0.3 eV for Cr, +0.3 to +0.4 eV for Fe and +0.2 to +0.9 eV for Co (at most 0.3%), and no other element was tested. A distance between such a line and another element's has that error too, and shifts between like compounds should be surer. On the molecules by which we chose the PAW files, r²SCAN's shifts differed on average from those of all-electron PySCF, whose whole core relaxes, by 0.15 eV for Al (6%; 6 molecules; 0.09 eV in the final-state part alone), 0.05 eV for C (1%; 10 molecules; 0.03 eV in the final-state part alone), 0.18 eV for Si (7%; 6 molecules; 0.11 eV in the final-state part alone) and 0.04 eV for N (1%; 8 molecules; 0.02 eV in the final-state part alone). In tests on a few insulators and semiconductors, a line moved by 0.03 eV on average and 0.16 at most with the holes twice as far apart, at the same coverage (21 holes, in PBEsol); by 0.03 eV on average and 0.10 at most with a thicker slab (9 holes, in PBEsol); by 0.01 eV on average and 0.08 at most with a finer k-mesh (15 holes, in PBEsol); by 0.03 eV on average and 0.13 at most with a cutoff of 600 eV and exact projectors (9 holes, in r²SCAN). Between our thin slabs of one compound, the distance of the substrate's own lines from each other varies by up to about 0.4 eV (0.7 in SrTiO₃). No shift of a surface species from a free molecule was checked against measurements, and such a one also has the error of the face's vacuum level. The lines are for this coverage, and include the field of the species in the other cells. In three PBEsol tests outside metals, a quarter of the coverage moved a line by 0.14 to 0.37 eV, or 14 to 27% of the species' change to the vacuum level. A line also depends on its structure: bonds 0.02 Å shorter moved one molecule's Hf 4f by 0.22 eV.", "substrate": {"about": "Its own lines are of a hole on one atom near the clean slab's middle, which is only 3 Å under its outermost atoms, moved by their initial-state shifts to the mean of that element's atoms there.", "binding_energy_eV": {"Si 2p3/2": {"r²SCAN": 106.81, "HSE06": 106.81, "PBEsol": 106.73}, "N 1s": {"r²SCAN": 402.64, "HSE06": 402.66, "PBEsol": 402.81}}, "standard_deviation_of_those_atoms'_levels_in_r²SCAN_eV": {"Si": 0.15, "N": 0.25}, "electronic_permittivity_in_the_slab's_middle_in_r²SCAN": 4.3, "change_of_the_vacuum_level_from_the_clean_face's_in_r²SCAN_eV": -0.51}, "lines": [{"line": "Al 2p3/2", "atom": "Al1", "which_is": "Al, bonded to 3 N of the surface", "atoms_like_it_with_itself": 1, "bond_lengths_ang": {"surface N": [1.87, 1.87, 1.87]}, "height_over_the_clean_face's_outermost_heavy_atom_ang": -0.4, "binding_energy_eV": {"r²SCAN": 80.32, "HSE06": 80.29, "PBEsol": 80.14}, "shifts": [{"from": "free AlMe3's Al bonded to 3 C", "eV": {"r²SCAN": 0.98, "HSE06": 0.99, "PBEsol": 0.83}, "initial-state_part_in_r²SCAN_eV": 2.72, "final-state_part_in_r²SCAN_eV": -1.74}], "in_r²SCAN": {"bader_charge_without_and_with_the_hole_e": [2.36, 2.5], "species'_gain_of_bader_electrons_with_the_hole": 0.74, "correction_for_the_hole's_images_already_included_eV": 1.84}}, {"line": "C 1s", "atom": "C2", "which_is": "C in CH3, bonded to 3 H, and to Si of the surface", "atoms_like_it_with_itself": 3, "bond_lengths_ang": {"H": [1.09, 1.09, 1.09], "surface Si": [1.87]}, "height_over_the_clean_face's_outermost_heavy_atom_ang": 1.4, "binding_energy_eV": {"r²SCAN": 289.43, "HSE06": 289.44, "PBEsol": 289.49}, "shifts": [{"from": "free AlMe3's C bonded to 3 H and Al", "eV": {"r²SCAN": -0.03, "HSE06": -0.04, "PBEsol": -0.05}, "initial-state_part_in_r²SCAN_eV": 1.24, "final-state_part_in_r²SCAN_eV": -1.27}], "in_r²SCAN": {"bader_charge_without_and_with_the_hole_e": [-0.72, -1.41], "species'_gain_of_bader_electrons_with_the_hole": 0.25, "correction_for_the_hole's_images_already_included_eV": 2.06}}, {"line": "Si 2p3/2", "atom": "Si3", "which_is": "surface Si bonded to 3 N, and to C of the species", "atoms_like_it_with_itself": 3, "bond_lengths_ang": {"N": [1.73, 1.77, 1.79], "species C": [1.87]}, "height_over_the_clean_face's_outermost_heavy_atom_ang": -0.2, "binding_energy_eV": {"r²SCAN": 107.0, "HSE06": 107.03, "PBEsol": 106.94}, "shifts": [{"from": "the substrate's own line", "eV": {"r²SCAN": 0.19, "HSE06": 0.22, "PBEsol": 0.21}, "initial-state_part_in_r²SCAN_eV": 0.14, "final-state_part_in_r²SCAN_eV": 0.05}], "in_r²SCAN": {"bader_charge_without_and_with_the_hole_e": [2.98, 2.6], "correction_for_the_hole's_images_already_included_eV": 1.89}}, {"line": "N 1s", "atom": "N4", "which_is": "surface N bonded to 2 Si, and to Al of the species", "atoms_like_it_with_itself": 3, "bond_lengths_ang": {"Si": [1.73, 1.74], "species Al": [1.87]}, "height_over_the_clean_face's_outermost_heavy_atom_ang": -0.4, "binding_energy_eV": {"r²SCAN": 402.52, "HSE06": 402.57, "PBEsol": 402.69}, "shifts": [{"from": "the substrate's own line", "eV": {"r²SCAN": -0.12, "HSE06": -0.09, "PBEsol": -0.12}, "initial-state_part_in_r²SCAN_eV": -0.06, "final-state_part_in_r²SCAN_eV": -0.06}], "in_r²SCAN": {"bader_charge_without_and_with_the_hole_e": [-2.3, -1.72], "correction_for_the_hole's_images_already_included_eV": 1.85}}], "agreement_of_the_functionals": {"shifts_whose_sign_they_agree_on": 2, "shifts_whose_sign_they_disagree_on": 0, "other_shifts_within_0.1_eV_of_zero_in_one_or_more": 2, "their_mean_span": "0.06 eV, or 18% of the shifts' mean size"}, "clean_face's_top_atoms'_binding_energies_in_r²SCAN_eV": ["N bonded to 3 Si, 0.0 Å deep: 404.16", "Si bonded to 3 N, 0.5 Å deep: 107.24", "N bonded to 2 Si, 0.2 Å deep: 401.74", "Si bonded to 4 N, 1.6 Å deep: 106.64", "N bonded to 3 Si, 1.7 Å deep: 402.12", "N bonded to 3 Si, 1.7 Å deep: 402.98"], "structure": {"about": "In Å, with z along the outward normal. The atoms with lines are numbered, and the rest of the species and the slab's nearest atoms follow.", "cell_ang": [[13.158, 0.0, 0.0], [-6.579, 11.395, 0.0], [0.0, 0.0, 20.0]], "atoms": ["Al1 0.00 0.00 0.00", "C2 -2.32 1.17 1.83", "Si3 -2.68 0.29 0.22", "N4 -1.57 -1.02 0.03", "C 2.17 1.43 1.82", "H 1.45 0.74 2.27", "H 3.11 0.89 1.72", "H 2.33 2.25 2.53", "H -2.33 2.25 1.72", "H -1.37 0.88 2.27", "H -3.11 0.89 2.53", "C 0.15 -2.59 1.82", "H -0.78 -3.15 1.72", "H 0.79 -3.14 2.53", "H -0.08 -1.62 2.27", "Si -1.48 -2.18 -1.27", "N -2.32 1.10 -1.32", "N -4.43 -0.04 0.34", "Si 1.59 2.17 0.22", "Si 1.09 -2.47 0.22", "N -0.10 1.87 0.03", "N 1.67 -0.85 0.03", "N -0.19 -5.24 0.16", "N 4.63 2.45 0.16", "N -4.44 2.79 0.16", "N 0.21 -2.56 -1.32", "N 2.18 3.86 0.34", "N 2.25 -3.81 0.34", "Si -5.24 1.42 -0.09", "N -1.94 -1.36 -2.76", "N 2.11 1.46 -1.32", "Si 2.63 -0.19 -1.27", "Si -1.15 2.38 -1.27", "Si -2.68 0.22 -2.76", "N -2.20 -3.75 -1.18", "Si -5.28 -1.45 -0.10", "N 4.35 -0.04 -1.18", "N -2.14 3.78 -1.18", "Si 3.85 3.83 -0.09"]}, "run_times": ["the ground state of a slab in VASP, in PBEsol and then r²SCAN and then HSE06, with its answer to a field (136 atoms): 767 s on 16 vCPUs (AMD EPYC).", "a core hole of a slab in VASP, in PBEsol and then r²SCAN and then HSE06, 4 runs (136 atoms): 640 to 805 s each on 16 vCPUs (AMD EPYC)."]}